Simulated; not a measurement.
{"formula": "K2SbO2(PO4)", "space_group": "Pnma", "property": "effective masses", "method": {"name": "r²SCAN without spin–orbit coupling or phonons, as the bare bands' conductivity masses, averaged over each edge's carriers at 300 K", "program": "The DFT code and BoltzTraP2 26.3.1", "known_error": "We have no test on bands as narrow as its holes', whose masses depend strongly on the functional, and whose real carriers often hop as small polarons, while in our tests the electrons' masses of 12 semiconductors were 8% off HSE06's."}, "notes": ["A carrier's mass is the harmonic mean over directions.", "The distance to the next band is the least at one k-point, among the states within 0.1 eV of the edge.", "A density-of-states mass gives the effective density of states at 300 K, and can lie under the conductivity mass where a band isn't parabolic.", "Values are capped at 50 mₑ. A heavier mass is only rough, and the interpolation's noise can make it far too light.", "The remaining notes are on the crystal's structure and ground state.", "The gap in r²SCAN is typically 20 to 30% too narrow, by our tests."], "caution": "Some of these results are doubtful; see the notes after them.", "structure": {"cell": {"a": 9.422, "b": 5.909, "c": 11.027}, "sites": [["K", "4c", 0.1165, 0.25, 0.3405], ["K", "4c", 0.1724, 0.25, 0.6936], ["Sb", "4a", 0, 0, 0], ["P", "4c", 0.3046, 0.25, 0.0104], ["O", "4c", 0.0009, 0.25, 0.1177], ["O", "4c", 0.3286, 0.25, 0.1454], ["O", "4c", 0.4339, 0.25, 0.9305], ["O", "4c", 0.4659, 0.25, 0.6176], ["O", "8d", 0.2114, 0.0351, 0.9727]], "relaxed_in": "r²SCAN", "starting_structure": "a measured one from the Crystallography Open Database"}, "values": {"electron_mass_mₑ": 0.68, "electron_masses_by_direction_mₑ": {"along b": 0.38, "along a": 1.0, "along c": 1.3}, "electron_density_of_states_mass_mₑ": 0.76, "effective_density_of_conduction_states_at_300_K_per_cm3": 1.6e+19, "conduction_bottom_at": "Γ", "distance_to_the_next_conduction_band_eV": 0.19, "hole_mass_mₑ": "over 50", "hole_masses_by_direction_mₑ": {"along b": "over 50", "along c": "over 50", "along a": "over 50"}, "hole_density_of_states_mass_mₑ": 22, "effective_density_of_valence_states_at_300_K_per_cm3": 2.5e+21, "valence_top_at": "Γ", "distance_to_the_next_valence_band_eV": 0.0}, "ground_state": {"method": "r²SCAN", "program": "dft", "energy_above_hull_meV_per_atom": 0, "magnetic_order": "none"}, "notes_on_the_results": {"notes": ["Holes, whose edge lies at Γ: 56 mₑ along b, 65 along c and 73 along a, with a harmonic mean of 64. Their density-of-states mass, with all bands and valleys, is 21.6 mₑ. At the edge's own wavevector, the next band lies 0.06 eV lower. Among the states within 0.1 eV of the edge, that vertical distance falls to zero.", "A check of the slopes at some points suggests that the interpolation makes the holes about 12% too heavy."]}, "run_times": {"this_property": ["r²SCAN single point with band energies, 6 runs (40 atoms, 16 k-points): from 15 s (bands at 24 k-points) to 88 s (bands at 320 k-points) on 16 vCPUs (AMD EPYC), summing to 5.0 min.", "BoltzTraP2, band interpolation and Boltzmann transport (40 atoms, 10 bands, 373 irreducible k-points): 9 s on 4 vCPUs (AMD EPYC).", "Together these used 80 vCPU-minutes."]}}